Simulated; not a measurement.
{"material": "amorphous Hf₀.₈Zn₀.₂O₁.₈ on GaN", "family": "amorphous insulators on GaN and silicon carbide", "design": {"channel": "GaN", "host": "Hf", "guest": "Zn", "share": 0.2, "nitrogen": 0}, "what": "one periodic stack of amorphous Hf₀.₈Zn₀.₂O₁.₈ and GaN(0001), with two interfaces", "formula": "Ga120Hf32Zn8H18N120O81", "method": "Quenched from the melt with the learned potential PET-MAD, and partly relaxed in r²SCAN with the channel's inner planes held. The barriers use this stack's line-up, HSE06 edges for the channel, and dielectric-dependent PBE0 edges for the vibrating glass. The channel is two mirrored halves, whose backs are capped with hydrogen and face each other across a gap.", "check_against_measurements": {"summary": "Barriers for holes were compared with 18 photoemission values from three groups, mostly of simple oxides on GaN. A change of insulator within one group's values was 0.63 eV off, against 1.03 eV for predicting no change, but among the metal oxides alone it was hardly better than predicting no change. Barriers for electrons failed the same check (1.6 eV off, no better than no change), and oxynitrides, the interface's own dipole and the other properties are unchecked.", "properties": {"barrier for holes": {"bar": "missed, with an error in a change of 0.63 eV, where 0.5 was allowed and predicting no change gives 1.03", "least_change_taken_as_resolved": "0.65 eV"}}, "failed": {"barrier for electrons": "an error in a change of 1.63 eV, against a bar of 0.50 and 1.60 for predicting no change"}}, "known_limit": "Against 12 measured cases on GaN and SiC, ten of this method's conduction edges were within about 0.8 eV, as often high as low. MgO's was about 3 eV too low, and that of an oxide of Al and Ti 1.5 eV too high. So a change in the barrier for electrons between insulators was no better than predicting none.", "caveats": ["By our own rule, a cell is partly crystallised if its cations' strongest Bragg peak is over half a perfect crystal's. Glassy ones have 0.15 to 0.4 of it, and some lie between.", "The hybrid's gaps of these glasses can miss those of real films by about 2 eV either way. Silica's is 9.9 eV against a measured 8.9 (Afanas'ev and Stesmans, 2000), and MgO's barriers on GaN are 2.3 eV for holes and 0.1 for electrons, against a measured 1.2 and 2.8 (Supardan and colleagues, 2019)."], "against_photoemission": "This very pair wasn't compared. In the check's HfO₂ on GaN, the barrier for holes is 0.31 eV above the median of 2 series of measurements (whose values span 1.3 eV). This design may miss by another amount.", "quench_ps": 13.8, "partly_crystallised": false, "strongest_bragg_peak_of_the_cations": 0.279, "barriers_ev": {"electrons": 1.672, "holes": 1.056}, "r2scan_gap_at_one_k_point_ev": 2.132, "largest_force_left_ev_angstrom": 0.086, "structure_from_learned_potential": {"lattice_angstrom": [[9.567, 5.524, 0.0], [-9.567, 5.524, 0.0], [0.0, 0.0, 46.69]], "sites_fractional": [["Ga", 0.9931, 0.4988, 0.6026], ["Ga", 0.1609, 0.8317, 0.6057], ["Ga", 0.9998, 0.0045, 0.5993], ["Ga", 0.1645, 0.3366, 0.5999], ["Ga", 0.332, 0.6685, 0.6011], ["Ga", 0.3272, 0.1605, 0.6], ["Ga", 0.4953, 0.4994, 0.5995], ["Ga", 0.6648, 0.8361, 0.5984], ["Ga", 0.4951, 0.9991, 0.6022], ["Ga", 0.6631, 0.3319, 0.5998], ["Ga", 0.83, 0.6731, 0.6011], ["Ga", 0.8294, 0.165, 0.6006], ["N", 0.1619, 0.6661, 0.5896], ["N", 0.326, 0.9933, 0.5879], ["N", 0.167, 0.1708, 0.5868], ["N", 0.3308, 0.5027, 0.5864], ["N", 0.4964, 0.8342, 0.5867], ["N", 0.495, 0.3306, 0.587], ["N", 0.6625, 0.6663, 0.5869], ["N", 0.8322, 0.0022, 0.5857], ["N", 0.6618, 0.164, 0.5872], ["N", 0.8291, 0.5034, 0.5878], ["N", 0.0005, 0.8356, 0.5877], ["N", 0.9957, 0.3353, 0.5874], ["Ga", 0.1658, 0.6671, 0.5466], ["Ga", 0.332, 0.998, 0.546], ["Ga", 0.1671, 0.1675, 0.545], ["Ga", 0.333, 0.5007, 0.545], ["Ga", 0.4991, 0.8336, 0.5452], ["Ga", 0.4993, 0.3327, 0.5452], ["Ga", 0.6665, 0.6664, 0.545], ["Ga", 0.8335, 0.0008, 0.5446], ["Ga", 0.6657, 0.1656, 0.5455], ["Ga", 0.8332, 0.5007, 0.5457], ["Ga", 0.0012, 0.8335, 0.5458], ["Ga", 0.9993, 0.334, 0.5455], ["N", 0.0, 0.5, 0.5316], ["N", 0.1667, 0.8333, 0.5316], ["N", 0.0, 0.0, 0.5316], ["N", 0.1667, 0.3333, 0.5316], ["N", 0.3333, 0.6667, 0.5316], ["N", 0.3333, 0.1667, 0.5316], ["N", 0.5, 0.5, 0.5316], ["N", 0.6667, 0.8333, 0.5316], ["N", 0.5, 0.0, 0.5316], ["N", 0.6667, 0.3333, 0.5316], ["N", 0.8333, 0.6667, 0.5316], ["N", 0.8333, 0.1667, 0.5316], ["Ga", 0.0, 0.5, 0.4897], ["Ga", 0.1667, 0.8333, 0.4897], ["Ga", 0.0, 0.0, 0.4897], ["Ga", 0.1667, 0.3333, 0.4897], ["Ga", 0.3333, 0.6667, 0.4897], ["Ga", 0.3333, 0.1667, 0.4897], ["Ga", 0.5, 0.5, 0.4897], ["Ga", 0.6667, 0.8333, 0.4897], ["Ga", 0.5, 0.0, 0.4897], ["Ga", 0.6667, 0.3333, 0.4897], ["Ga", 0.8333, 0.6667, 0.4897], ["Ga", 0.8333, 0.1667, 0.4897], ["N", 0.1667, 0.6667, 0.476], ["N", 0.3333, 1.0, 0.476], ["N", 0.1667, 0.1667, 0.476], ["N", 0.3333, 0.5, 0.476], ["N", 0.5, 0.8333, 0.476], ["N", 0.5, 0.3333, 0.476], ["N", 0.6667, 0.6667, 0.476], ["N", 0.8333, 1.0, 0.476], ["N", 0.6667, 0.1667, 0.476], ["N", 0.8333, 0.5, 0.476], ["N", 0.0, 0.8333, 0.476], ["N", 1.0, 0.3333, 0.476], ["Ga", 0.1667, 0.6667, 0.4341], ["Ga", 0.3333, 1.0, 0.4341], ["Ga", 0.1667, 0.1667, 0.4341], ["Ga", 0.3333, 0.5, 0.4341], ["Ga", 0.5, 0.8333, 0.4341], ["Ga", 0.5, 0.3333, 0.4341], ["Ga", 0.6667, 0.6667, 0.4341], ["Ga", 0.8333, 1.0, 0.4341], ["Ga", 0.6667, 0.1667, 0.4341], ["Ga", 0.8333, 0.5, 0.4341], ["Ga", 0.0, 0.8333, 0.4341], ["Ga", 1.0, 0.3333, 0.4341], ["N", 0.0, 0.5, 0.4203], ["N", 0.1667, 0.8333, 0.4203], ["N", 0.0, 0.0, 0.4203], ["N", 0.1667, 0.3333, 0.4203], ["N", 0.3333, 0.6667, 0.4203], ["N", 0.3333, 0.1667, 0.4203], ["N", 0.5, 0.5, 0.4203], ["N", 0.6667, 0.8333, 0.4203], ["N", 0.5, 0.0, 0.4203], ["N", 0.6667, 0.3333, 0.4203], ["N", 0.8333, 0.6667, 0.4203], ["N", 0.8333, 0.1667, 0.4203], ["Ga", 0.0, 0.5, 0.3784], ["Ga", 0.1667, 0.8333, 0.3784], ["Ga", 0.0, 0.0, 0.3784], ["Ga", 0.1667, 0.3333, 0.3784], ["Ga", 0.3333, 0.6667, 0.3784], ["Ga", 0.3333, 0.1667, 0.3784], ["Ga", 0.5, 0.5, 0.3784], ["Ga", 0.6667, 0.8333, 0.3784], ["Ga", 0.5, 0.0, 0.3784], ["Ga", 0.6667, 0.3333, 0.3784], ["Ga", 0.8333, 0.6667, 0.3784], ["Ga", 0.8333, 0.1667, 0.3784], ["N", 0.1667, 0.6667, 0.3647], ["N", 0.3333, 1.0, 0.3647], ["N", 0.1667, 0.1667, 0.3647], ["N", 0.3333, 0.5, 0.3647], ["N", 0.5, 0.8333, 0.3647], ["N", 0.5, 0.3333, 0.3647], ["N", 0.6667, 0.6667, 0.3647], ["N", 0.8333, 1.0, 0.3647], ["N", 0.6667, 0.1667, 0.3647], ["N", 0.8333, 0.5, 0.3647], ["N", 0.0, 0.8333, 0.3647], ["N", 1.0, 0.3333, 0.3647], ["H", 0.3333, 1.0, 0.3429], ["H", 0.1667, 0.1667, 0.3429], ["H", 0.3333, 0.5, 0.3429], ["H", 0.5, 0.8333, 0.3429], ["H", 0.6667, 0.6667, 0.3429], ["H", 0.6667, 0.1667, 0.3429], ["H", 0.8333, 0.5, 0.3429], ["H", 0.0, 0.8333, 0.3429], ["H", 1.0, 0.3333, 0.3429], ["Ga", 0.0008, 0.5042, 0.0018], ["Ga", 0.1667, 0.8354, 0.0001], ["Ga", 0.0053, 0.0018, 0.9981], ["Ga", 0.1677, 0.3369, 0.0], ["Ga", 0.3346, 0.6676, 0.9983], ["Ga", 0.3387, 0.1665, 0.0015], ["Ga", 0.5015, 0.5008, 0.002], ["Ga", 0.6724, 0.832, 1.0], ["Ga", 0.5046, 0.9989, 0.0005], ["Ga", 0.6674, 0.3332, 0.0014], ["Ga", 0.834, 0.668, 0.002], ["Ga", 0.8336, 0.1633, 0.0002], ["N", 0.1697, 0.67, 0.0135], ["N", 0.3361, 0.9981, 0.0137], ["N", 0.1697, 0.1688, 0.0127], ["N", 0.3341, 0.503, 0.0139], ["N", 0.5034, 0.8309, 0.0129], ["N", 0.5013, 0.3334, 0.0148], ["N", 0.6677, 0.6663, 0.015], ["N", 0.839, 0.0001, 0.0134], ["N", 0.6689, 0.1652, 0.0143], ["N", 0.8338, 0.5009, 0.0147], ["N", 0.0013, 0.8366, 0.014], ["N", 0.9992, 0.3342, 0.0133], ["Ga", 0.1678, 0.6676, 0.0555], ["Ga", 0.3338, 0.9994, 0.0557], ["Ga", 0.1665, 0.1666, 0.0551], ["Ga", 0.3334, 0.5009, 0.0555], ["Ga", 0.5004, 0.8325, 0.0551], ["Ga", 0.5003, 0.3334, 0.0562], ["Ga", 0.6669, 0.667, 0.0562], ["Ga", 0.8344, 0.9999, 0.0553], ["Ga", 0.6671, 0.1662, 0.0558], ["Ga", 0.8333, 0.5001, 0.0562], ["Ga", 0.0004, 0.8345, 0.0557], ["Ga", 0.9997, 0.3331, 0.0555], ["N", 0.0, 0.5, 0.0693], ["N", 0.1667, 0.8333, 0.0693], ["N", 0.0, 0.0, 0.0693], ["N", 0.1667, 0.3333, 0.0693], ["N", 0.3333, 0.6667, 0.0693], ["N", 0.3333, 0.1667, 0.0693], ["N", 0.5, 0.5, 0.0693], ["N", 0.6667, 0.8333, 0.0693], ["N", 0.5, 0.0, 0.0693], ["N", 0.6667, 0.3333, 0.0693], ["N", 0.8333, 0.6667, 0.0693], ["N", 0.8333, 0.1667, 0.0693], ["Ga", 0.0, 0.5, 0.1113], ["Ga", 0.1667, 0.8333, 0.1113], ["Ga", 0.0, 0.0, 0.1113], ["Ga", 0.1667, 0.3333, 0.1113], ["Ga", 0.3333, 0.6667, 0.1113], ["Ga", 0.3333, 0.1667, 0.1113], ["Ga", 0.5, 0.5, 0.1113], ["Ga", 0.6667, 0.8333, 0.1113], ["Ga", 0.5, 0.0, 0.1113], ["Ga", 0.6667, 0.3333, 0.1113], ["Ga", 0.8333, 0.6667, 0.1113], ["Ga", 0.8333, 0.1667, 0.1113], ["N", 0.1667, 0.6667, 0.125], ["N", 0.3333, 1.0, 0.125], ["N", 0.1667, 0.1667, 0.125], ["N", 0.3333, 0.5, 0.125], ["N", 0.5, 0.8333, 0.125], ["N", 0.5, 0.3333, 0.125], ["N", 0.6667, 0.6667, 0.125], ["N", 0.8333, 1.0, 0.125], ["N", 0.6667, 0.1667, 0.125], ["N", 0.8333, 0.5, 0.125], ["N", 0.0, 0.8333, 0.125], ["N", 1.0, 0.3333, 0.125], ["Ga", 0.1667, 0.6667, 0.1669], ["Ga", 0.3333, 1.0, 0.1669], ["Ga", 0.1667, 0.1667, 0.1669], ["Ga", 0.3333, 0.5, 0.1669], ["Ga", 0.5, 0.8333, 0.1669], ["Ga", 0.5, 0.3333, 0.1669], ["Ga", 0.6667, 0.6667, 0.1669], ["Ga", 0.8333, 1.0, 0.1669], ["Ga", 0.6667, 0.1667, 0.1669], ["Ga", 0.8333, 0.5, 0.1669], ["Ga", 0.0, 0.8333, 0.1669], ["Ga", 1.0, 0.3333, 0.1669], ["N", 0.0, 0.5, 0.1806], ["N", 0.1667, 0.8333, 0.1806], ["N", 0.0, 0.0, 0.1806], ["N", 0.1667, 0.3333, 0.1806], ["N", 0.3333, 0.6667, 0.1806], ["N", 0.3333, 0.1667, 0.1806], ["N", 0.5, 0.5, 0.1806], ["N", 0.6667, 0.8333, 0.1806], ["N", 0.5, 0.0, 0.1806], ["N", 0.6667, 0.3333, 0.1806], ["N", 0.8333, 0.6667, 0.1806], ["N", 0.8333, 0.1667, 0.1806], ["Ga", 0.0, 0.5, 0.2225], ["Ga", 0.1667, 0.8333, 0.2225], ["Ga", 0.0, 0.0, 0.2225], ["Ga", 0.1667, 0.3333, 0.2225], ["Ga", 0.3333, 0.6667, 0.2225], ["Ga", 0.3333, 0.1667, 0.2225], ["Ga", 0.5, 0.5, 0.2225], ["Ga", 0.6667, 0.8333, 0.2225], ["Ga", 0.5, 0.0, 0.2225], ["Ga", 0.6667, 0.3333, 0.2225], ["Ga", 0.8333, 0.6667, 0.2225], ["Ga", 0.8333, 0.1667, 0.2225], ["N", 0.1667, 0.6667, 0.2362], ["N", 0.3333, 1.0, 0.2362], ["N", 0.1667, 0.1667, 0.2362], ["N", 0.3333, 0.5, 0.2362], ["N", 0.5, 0.8333, 0.2362], ["N", 0.5, 0.3333, 0.2362], ["N", 0.6667, 0.6667, 0.2362], ["N", 0.8333, 1.0, 0.2362], ["N", 0.6667, 0.1667, 0.2362], ["N", 0.8333, 0.5, 0.2362], ["N", 0.0, 0.8333, 0.2362], ["N", 1.0, 0.3333, 0.2362], ["H", 0.3333, 1.0, 0.2581], ["H", 0.1667, 0.1667, 0.2581], ["H", 0.3333, 0.5, 0.2581], ["H", 0.5, 0.8333, 0.2581], ["H", 0.6667, 0.6667, 0.2581], ["H", 0.6667, 0.1667, 0.2581], ["H", 0.8333, 0.5, 0.2581], ["H", 0.0, 0.8333, 0.2581], ["H", 1.0, 0.3333, 0.2581], ["O", 0.1828, 0.3654, 0.9609], ["Hf", 0.3718, 0.407, 0.8838], ["O", 0.726, 0.8956, 0.7424], ["O", 0.9976, 0.0271, 0.638], ["O", 0.4721, 0.4728, 0.6388], ["O", 0.7662, 0.5837, 0.8561], ["O", 0.7636, 0.4032, 0.7505], ["O", 0.5282, 0.7063, 0.92], ["O", 0.7879, 0.8132, 0.9071], ["O", 0.6334, 0.4652, 0.7993], ["O", 0.865, 0.7713, 0.6947], ["O", 0.3488, 0.1642, 0.9614], ["Hf", 0.1944, 0.028, 0.9331], ["Hf", 0.4472, 0.8408, 0.9314], ["Zn", 0.4361, 0.3315, 0.7861], ["O", 0.8329, 0.7203, 0.805], ["O", 0.1344, 0.5179, 0.8488], ["O", 0.2747, 0.211, 0.9106], ["Hf", 0.8105, 0.8519, 0.7776], ["Hf", 0.6278, 0.3362, 0.7196], ["O", 0.4747, 0.1833, 0.6901], ["Hf", 0.0206, 0.8182, 0.7269], ["O", 0.4197, 0.4905, 0.8108], ["Hf", 0.2435, 0.8329, 0.8832], ["O", 0.5118, 0.993, 0.9608], ["O", 0.9526, 0.3585, 0.9156], ["Hf", 0.9057, 0.7934, 0.8727], ["Hf", 0.8182, 0.56, 0.7769], ["Hf", 0.8442, 0.8933, 0.6622], ["O", 0.3375, 0.3345, 0.6851], ["Zn", 0.0894, 0.5132, 0.7038], ["O", 0.8154, 0.1279, 0.8521], ["Hf", 0.8031, 0.1947, 0.8907], ["O", 0.0618, 0.8572, 0.9072], ["O", 0.9248, 0.0187, 0.8034], ["O", 0.4992, 0.599, 0.8628], ["O", 0.2105, 0.2907, 0.8541], ["O", 0.6624, 0.9822, 0.91], ["O", 0.9475, 0.5265, 0.8042], ["Hf", 0.075, 0.1597, 0.7714], ["O", 0.0683, 0.2742, 0.8084], ["O", 0.3324, 0.1403, 0.6401], ["O", 0.6757, 0.8546, 0.6376], ["O", 0.8169, 0.3689, 0.8664], ["Hf", 0.8003, 0.3006, 0.667], ["O", 0.4153, 0.8098, 0.8858], ["O", 0.4734, 0.9726, 0.6413], ["O", 0.8332, 0.1773, 0.6398], ["O", 0.84, 0.7133, 0.6407], ["O", 0.9446, 0.0676, 0.6899], ["Hf", 0.3773, 0.4145, 0.7257], ["Hf", 0.2267, 0.4499, 0.8217], ["O", 0.271, 0.4712, 0.9072], ["Hf", 0.6665, 0.4083, 0.8844], ["O", 0.1672, 0.3568, 0.6392], ["O", 0.8178, 0.5841, 0.9107], ["Hf", 0.1453, 0.4895, 0.9329], ["Hf", 0.6652, 0.6389, 0.9362], ["O", 0.1362, 0.845, 0.9611], ["O", 0.9548, 0.4972, 0.6423], ["O", 0.3896, 0.8681, 0.6913], ["Zn", 0.8273, 0.3245, 0.9473], ["Hf", 0.6538, 0.7099, 0.7158], ["O", 0.4659, 0.3052, 0.7457], ["Hf", 0.9402, 0.6401, 0.6665], ["O", 0.3206, 0.6793, 0.9581], ["Hf", 0.4766, 0.3094, 0.6591], ["O", 0.8349, 0.151, 0.9603], ["Hf", 0.6026, 0.7965, 0.8824], ["Hf", 0.5086, 0.8327, 0.6652], ["O", 0.2493, 0.4936, 0.7048], ["Hf", 0.8128, 0.0823, 0.7167], ["Zn", 0.4448, 0.6467, 0.7794], ["O", 0.6483, 0.3175, 0.6394], ["O", 0.5042, 0.6553, 0.684], ["Zn", 0.0182, 0.2108, 0.6603], ["O", 0.179, 0.9506, 0.7038], ["O", 0.4889, 0.6101, 0.7429], ["O", 0.6691, 0.3209, 0.9626], ["O", 0.9702, 0.3312, 0.6884], ["O", 0.0502, 0.727, 0.8607], ["O", 0.2806, 0.1694, 0.8054], ["O", 0.6468, 0.2382, 0.9069], ["Hf", 0.3248, 0.4956, 0.6649], ["O", 0.1455, 0.6613, 0.914], ["O", 0.144, 0.8192, 0.6464], ["Zn", 0.3405, 0.3438, 0.9454], ["O", 0.7925, 0.6956, 0.7485], ["O", 0.0479, 0.6621, 0.7027], ["O", 0.9991, 0.5207, 0.9615], ["O", 0.508, 0.5019, 0.9627], ["O", 0.8311, 0.6661, 0.9623], ["O", 0.0326, 0.7048, 0.76], ["Zn", 0.5224, 0.1606, 0.9411], ["Hf", 0.9787, 0.1193, 0.8403], ["O", 0.703, 0.8282, 0.9609], ["O", 0.7079, 0.1827, 0.7038], ["O", 0.0153, 0.9636, 0.755], ["O", 0.2458, 0.3279, 0.7588], ["O", 0.3132, 0.9863, 0.8559], ["O", 0.7829, 0.4585, 0.6865], ["O", 0.6892, 0.8968, 0.6906], ["O", 0.9321, 0.1154, 0.9011], ["O", 0.5467, 0.4644, 0.9093], ["O", 0.0226, 0.0198, 0.9565], ["Hf", 0.8452, 0.0031, 0.9354], ["O", 0.7537, 0.8203, 0.8533], ["Hf", 0.9928, 0.6794, 0.9363], ["Hf", 0.9655, 0.5326, 0.8456], ["Hf", 0.282, 0.1397, 0.8457], ["O", 0.6209, 0.7588, 0.7986], ["O", 0.0557, 0.9974, 0.8559], ["O", 0.9379, 0.1782, 0.7495], ["Zn", 0.1248, 0.6331, 0.7789], ["Hf", 0.3144, 0.9758, 0.673], ["O", 0.3359, 0.958, 0.9186], ["Hf", 0.6348, 0.6175, 0.8253], ["O", 0.4723, 0.3078, 0.8619], ["O", 0.2587, 0.5976, 0.7915], ["O", 0.5899, 0.4943, 0.7082], ["O", 0.3538, 0.6681, 0.641]]}, "structure_after_r2scan": {"lattice_angstrom": [[9.567, 5.524, 0.0], [-9.567, 5.524, 0.0], [0.0, 0.0, 46.69]], "sites_fractional": [["Ga", 0.9946, 0.4982, 0.6022], ["Ga", 0.1633, 0.8312, 0.6053], ["Ga", 0.0012, 0.0032, 0.5993], ["Ga", 0.1658, 0.3354, 0.5998], ["Ga", 0.3338, 0.6669, 0.6013], ["Ga", 0.3297, 0.1599, 0.6003], ["Ga", 0.4967, 0.4975, 0.5997], ["Ga", 0.6664, 0.835, 0.5984], ["Ga", 0.4971, 0.9977, 0.6021], ["Ga", 0.6651, 0.3309, 0.5998], ["Ga", 0.8319, 0.6718, 0.6009], ["Ga", 0.8309, 0.1639, 0.6005], ["N", 0.1641, 0.6655, 0.5894], ["N", 0.3283, 0.9931, 0.5879], ["N", 0.1689, 0.1697, 0.5869], ["N", 0.3325, 0.5014, 0.5865], ["N", 0.4978, 0.8328, 0.5867], ["N", 0.4968, 0.3295, 0.5869], ["N", 0.6638, 0.6649, 0.5869], ["N", 0.8338, 0.0012, 0.5857], ["N", 0.6635, 0.1631, 0.5871], ["N", 0.8306, 0.5027, 0.5876], ["N", 0.0023, 0.8349, 0.5876], ["N", 0.9972, 0.3344, 0.5873], ["Ga", 0.1662, 0.6671, 0.5466], ["Ga", 0.3322, 0.998, 0.546], ["Ga", 0.1674, 0.1674, 0.5452], ["Ga", 0.3332, 0.5006, 0.5451], ["Ga", 0.4993, 0.8335, 0.5453], ["Ga", 0.4994, 0.3325, 0.5453], ["Ga", 0.6666, 0.6663, 0.5451], ["Ga", 0.8337, 0.0008, 0.5447], ["Ga", 0.6659, 0.1654, 0.5455], ["Ga", 0.8332, 0.5007, 0.5457], ["Ga", 0.0013, 0.8335, 0.5458], ["Ga", 0.9994, 0.3339, 0.5456], ["N", 0.0, 0.5, 0.5316], ["N", 0.1667, 0.8333, 0.5316], ["N", 0.0, 0.0, 0.5316], ["N", 0.1667, 0.3333, 0.5316], ["N", 0.3333, 0.6667, 0.5316], ["N", 0.3333, 0.1667, 0.5316], ["N", 0.5, 0.5, 0.5316], ["N", 0.6667, 0.8333, 0.5316], ["N", 0.5, 0.0, 0.5316], ["N", 0.6667, 0.3333, 0.5316], ["N", 0.8333, 0.6667, 0.5316], ["N", 0.8333, 0.1667, 0.5316], ["Ga", 0.0, 0.5, 0.4897], ["Ga", 0.1667, 0.8333, 0.4897], ["Ga", 0.0, 0.0, 0.4897], ["Ga", 0.1667, 0.3333, 0.4897], ["Ga", 0.3333, 0.6667, 0.4897], ["Ga", 0.3333, 0.1667, 0.4897], ["Ga", 0.5, 0.5, 0.4897], ["Ga", 0.6667, 0.8333, 0.4897], ["Ga", 0.5, 0.0, 0.4897], ["Ga", 0.6667, 0.3333, 0.4897], ["Ga", 0.8333, 0.6667, 0.4897], ["Ga", 0.8333, 0.1667, 0.4897], ["N", 0.1667, 0.6667, 0.476], ["N", 0.3333, 1.0, 0.476], ["N", 0.1667, 0.1667, 0.476], ["N", 0.3333, 0.5, 0.476], ["N", 0.5, 0.8333, 0.476], ["N", 0.5, 0.3333, 0.476], ["N", 0.6667, 0.6667, 0.476], ["N", 0.8333, 1.0, 0.476], ["N", 0.6667, 0.1667, 0.476], ["N", 0.8333, 0.5, 0.476], ["N", 0.0, 0.8333, 0.476], ["N", 1.0, 0.3333, 0.476], ["Ga", 0.1667, 0.6667, 0.4341], ["Ga", 0.3333, 1.0, 0.4341], ["Ga", 0.1667, 0.1667, 0.4341], ["Ga", 0.3333, 0.5, 0.4341], ["Ga", 0.5, 0.8333, 0.4341], ["Ga", 0.5, 0.3333, 0.4341], ["Ga", 0.6667, 0.6667, 0.4341], ["Ga", 0.8333, 1.0, 0.4341], ["Ga", 0.6667, 0.1667, 0.4341], ["Ga", 0.8333, 0.5, 0.4341], ["Ga", 0.0, 0.8333, 0.4341], ["Ga", 1.0, 0.3333, 0.4341], ["N", 0.0, 0.5, 0.4203], ["N", 0.1667, 0.8333, 0.4203], ["N", 0.0, 0.0, 0.4203], ["N", 0.1667, 0.3333, 0.4203], ["N", 0.3333, 0.6667, 0.4203], ["N", 0.3333, 0.1667, 0.4203], ["N", 0.5, 0.5, 0.4203], ["N", 0.6667, 0.8333, 0.4203], ["N", 0.5, 0.0, 0.4203], ["N", 0.6667, 0.3333, 0.4203], ["N", 0.8333, 0.6667, 0.4203], ["N", 0.8333, 0.1667, 0.4203], ["Ga", 0.0, 0.5, 0.3784], ["Ga", 0.1667, 0.8333, 0.3784], ["Ga", 0.0, 0.0, 0.3784], ["Ga", 0.1667, 0.3333, 0.3784], ["Ga", 0.3333, 0.6667, 0.3784], ["Ga", 0.3333, 0.1667, 0.3784], ["Ga", 0.5, 0.5, 0.3784], ["Ga", 0.6667, 0.8333, 0.3784], ["Ga", 0.5, 0.0, 0.3784], ["Ga", 0.6667, 0.3333, 0.3784], ["Ga", 0.8333, 0.6667, 0.3784], ["Ga", 0.8333, 0.1667, 0.3784], ["N", 0.1667, 0.6667, 0.3647], ["N", 0.3333, 1.0, 0.3647], ["N", 0.1667, 0.1667, 0.3647], ["N", 0.3333, 0.5, 0.3647], ["N", 0.5, 0.8333, 0.3647], ["N", 0.5, 0.3333, 0.3647], ["N", 0.6667, 0.6667, 0.3647], ["N", 0.8333, 1.0, 0.3647], ["N", 0.6667, 0.1667, 0.3647], ["N", 0.8333, 0.5, 0.3647], ["N", 0.0, 0.8333, 0.3647], ["N", 1.0, 0.3333, 0.3647], ["H", 0.3333, 1.0, 0.3429], ["H", 0.1667, 0.1667, 0.3429], ["H", 0.3333, 0.5, 0.3429], ["H", 0.5, 0.8333, 0.3429], ["H", 0.6667, 0.6667, 0.3429], ["H", 0.6667, 0.1667, 0.3429], ["H", 0.8333, 0.5, 0.3429], ["H", 0.0, 0.8333, 0.3429], ["H", 1.0, 0.3333, 0.3429], ["Ga", 0.0011, 0.5044, 0.0016], ["Ga", 0.1669, 0.8355, 1.0], ["Ga", 0.0055, 0.002, 0.9979], ["Ga", 0.1673, 0.337, 0.0001], ["Ga", 0.3347, 0.6683, 0.998], ["Ga", 0.3388, 0.1669, 0.0012], ["Ga", 0.5011, 0.501, 0.0016], ["Ga", 0.6717, 0.8321, 0.9998], ["Ga", 0.5044, 0.9992, 0.0004], ["Ga", 0.6681, 0.3342, 0.0011], ["Ga", 0.8341, 0.6685, 0.0016], ["Ga", 0.8332, 0.1632, 0.0], ["N", 0.1702, 0.6703, 0.0134], ["N", 0.3362, 0.9986, 0.0137], ["N", 0.1698, 0.169, 0.0127], ["N", 0.3342, 0.5036, 0.0138], ["N", 0.5032, 0.8313, 0.0129], ["N", 0.5016, 0.3341, 0.0146], ["N", 0.6677, 0.6665, 0.0147], ["N", 0.839, 0.0, 0.0132], ["N", 0.6688, 0.1657, 0.0142], ["N", 0.8344, 0.502, 0.0146], ["N", 0.0014, 0.8368, 0.0139], ["N", 0.9989, 0.3344, 0.0133], ["Ga", 0.1679, 0.6677, 0.0554], ["Ga", 0.3338, 0.9995, 0.0556], ["Ga", 0.1665, 0.1666, 0.0551], ["Ga", 0.3334, 0.5011, 0.0554], ["Ga", 0.5002, 0.8325, 0.055], ["Ga", 0.5003, 0.3335, 0.056], ["Ga", 0.6668, 0.6669, 0.056], ["Ga", 0.8345, 0.9999, 0.0552], ["Ga", 0.667, 0.1663, 0.0557], ["Ga", 0.8333, 0.5002, 0.0561], ["Ga", 0.0002, 0.8344, 0.0556], ["Ga", 0.9996, 0.3332, 0.0554], ["N", 0.0, 0.5, 0.0693], ["N", 0.1667, 0.8333, 0.0693], ["N", 0.0, 0.0, 0.0693], ["N", 0.1667, 0.3333, 0.0693], ["N", 0.3333, 0.6667, 0.0693], ["N", 0.3333, 0.1667, 0.0693], ["N", 0.5, 0.5, 0.0693], ["N", 0.6667, 0.8333, 0.0693], ["N", 0.5, 0.0, 0.0693], ["N", 0.6667, 0.3333, 0.0693], ["N", 0.8333, 0.6667, 0.0693], ["N", 0.8333, 0.1667, 0.0693], ["Ga", 0.0, 0.5, 0.1113], ["Ga", 0.1667, 0.8333, 0.1113], ["Ga", 0.0, 0.0, 0.1113], ["Ga", 0.1667, 0.3333, 0.1113], ["Ga", 0.3333, 0.6667, 0.1113], ["Ga", 0.3333, 0.1667, 0.1113], ["Ga", 0.5, 0.5, 0.1113], ["Ga", 0.6667, 0.8333, 0.1113], ["Ga", 0.5, 0.0, 0.1113], ["Ga", 0.6667, 0.3333, 0.1113], ["Ga", 0.8333, 0.6667, 0.1113], ["Ga", 0.8333, 0.1667, 0.1113], ["N", 0.1667, 0.6667, 0.125], ["N", 0.3333, 1.0, 0.125], ["N", 0.1667, 0.1667, 0.125], ["N", 0.3333, 0.5, 0.125], ["N", 0.5, 0.8333, 0.125], ["N", 0.5, 0.3333, 0.125], ["N", 0.6667, 0.6667, 0.125], ["N", 0.8333, 1.0, 0.125], ["N", 0.6667, 0.1667, 0.125], ["N", 0.8333, 0.5, 0.125], ["N", 0.0, 0.8333, 0.125], ["N", 1.0, 0.3333, 0.125], ["Ga", 0.1667, 0.6667, 0.1669], ["Ga", 0.3333, 1.0, 0.1669], ["Ga", 0.1667, 0.1667, 0.1669], ["Ga", 0.3333, 0.5, 0.1669], ["Ga", 0.5, 0.8333, 0.1669], ["Ga", 0.5, 0.3333, 0.1669], ["Ga", 0.6667, 0.6667, 0.1669], ["Ga", 0.8333, 1.0, 0.1669], ["Ga", 0.6667, 0.1667, 0.1669], ["Ga", 0.8333, 0.5, 0.1669], ["Ga", 0.0, 0.8333, 0.1669], ["Ga", 1.0, 0.3333, 0.1669], ["N", 0.0, 0.5, 0.1806], ["N", 0.1667, 0.8333, 0.1806], ["N", 0.0, 0.0, 0.1806], ["N", 0.1667, 0.3333, 0.1806], ["N", 0.3333, 0.6667, 0.1806], ["N", 0.3333, 0.1667, 0.1806], ["N", 0.5, 0.5, 0.1806], ["N", 0.6667, 0.8333, 0.1806], ["N", 0.5, 0.0, 0.1806], ["N", 0.6667, 0.3333, 0.1806], ["N", 0.8333, 0.6667, 0.1806], ["N", 0.8333, 0.1667, 0.1806], ["Ga", 0.0, 0.5, 0.2225], ["Ga", 0.1667, 0.8333, 0.2225], ["Ga", 0.0, 0.0, 0.2225], ["Ga", 0.1667, 0.3333, 0.2225], ["Ga", 0.3333, 0.6667, 0.2225], ["Ga", 0.3333, 0.1667, 0.2225], ["Ga", 0.5, 0.5, 0.2225], ["Ga", 0.6667, 0.8333, 0.2225], ["Ga", 0.5, 0.0, 0.2225], ["Ga", 0.6667, 0.3333, 0.2225], ["Ga", 0.8333, 0.6667, 0.2225], ["Ga", 0.8333, 0.1667, 0.2225], ["N", 0.1667, 0.6667, 0.2362], ["N", 0.3333, 1.0, 0.2362], ["N", 0.1667, 0.1667, 0.2362], ["N", 0.3333, 0.5, 0.2362], ["N", 0.5, 0.8333, 0.2362], ["N", 0.5, 0.3333, 0.2362], ["N", 0.6667, 0.6667, 0.2362], ["N", 0.8333, 1.0, 0.2362], ["N", 0.6667, 0.1667, 0.2362], ["N", 0.8333, 0.5, 0.2362], ["N", 0.0, 0.8333, 0.2362], ["N", 1.0, 0.3333, 0.2362], ["H", 0.3333, 1.0, 0.2581], ["H", 0.1667, 0.1667, 0.2581], ["H", 0.3333, 0.5, 0.2581], ["H", 0.5, 0.8333, 0.2581], ["H", 0.6667, 0.6667, 0.2581], ["H", 0.6667, 0.1667, 0.2581], ["H", 0.8333, 0.5, 0.2581], ["H", 0.0, 0.8333, 0.2581], ["H", 1.0, 0.3333, 0.2581], ["O", 0.18, 0.3632, 0.9611], ["Hf", 0.3743, 0.4036, 0.8835], ["O", 0.7284, 0.8883, 0.7425], ["O", 0.999, 0.0249, 0.638], ["O", 0.475, 0.4686, 0.6388], ["O", 0.7675, 0.576, 0.8554], ["O", 0.773, 0.402, 0.7502], ["O", 0.5279, 0.7026, 0.9191], ["O", 0.7881, 0.8124, 0.9071], ["O", 0.6371, 0.4609, 0.7987], ["O", 0.8702, 0.7686, 0.6947], ["O", 0.3496, 0.1634, 0.9613], ["Hf", 0.1968, 0.0258, 0.933], ["Hf", 0.4532, 0.8428, 0.9312], ["Zn", 0.4382, 0.3245, 0.786], ["O", 0.8362, 0.7158, 0.805], ["O", 0.1353, 0.5145, 0.8487], ["O", 0.2779, 0.2083, 0.9103], ["Hf", 0.8149, 0.8471, 0.7777], ["Hf", 0.6341, 0.3304, 0.7199], ["O", 0.4819, 0.1786, 0.6898], ["Hf", 0.0259, 0.816, 0.7268], ["O", 0.4214, 0.4836, 0.8105], ["Hf", 0.2445, 0.8291, 0.8831], ["O", 0.5129, 0.9936, 0.9608], ["O", 0.9546, 0.3589, 0.9152], ["Hf", 0.9058, 0.7861, 0.873], ["Hf", 0.8233, 0.5564, 0.7768], ["Hf", 0.8467, 0.89, 0.6622], ["O", 0.3395, 0.3292, 0.685], ["Zn", 0.0988, 0.5153, 0.7041], ["O", 0.8191, 0.124, 0.8523], ["Hf", 0.8049, 0.1917, 0.8906], ["O", 0.0643, 0.8565, 0.9072], ["O", 0.9277, 0.0147, 0.8036], ["O", 0.4972, 0.5951, 0.8623], ["O", 0.2132, 0.2871, 0.854], ["O", 0.6629, 0.9801, 0.9099], ["O", 0.9529, 0.5243, 0.8042], ["Hf", 0.0782, 0.1548, 0.7718], ["O", 0.0729, 0.2727, 0.8082], ["O", 0.3408, 0.1411, 0.6403], ["O", 0.6791, 0.8516, 0.6374], ["O", 0.8175, 0.3635, 0.8661], ["Hf", 0.8067, 0.2988, 0.6671], ["O", 0.4167, 0.8075, 0.8854], ["O", 0.4783, 0.9685, 0.6411], ["O", 0.8355, 0.1745, 0.6397], ["O", 0.8445, 0.7121, 0.6404], ["O", 0.9469, 0.0654, 0.6902], ["Hf", 0.3812, 0.408, 0.7257], ["Hf", 0.2304, 0.448, 0.8217], ["O", 0.2716, 0.4637, 0.9076], ["Hf", 0.6681, 0.4041, 0.884], ["O", 0.1709, 0.3551, 0.639], ["O", 0.8233, 0.5893, 0.9093], ["Hf", 0.1467, 0.4882, 0.9326], ["Hf", 0.6641, 0.637, 0.9358], ["O", 0.1383, 0.8442, 0.961], ["O", 0.957, 0.4972, 0.6416], ["O", 0.393, 0.8638, 0.6912], ["Zn", 0.8297, 0.3245, 0.9471], ["Hf", 0.6572, 0.7032, 0.7158], ["O", 0.4724, 0.2988, 0.7457], ["Hf", 0.9424, 0.6368, 0.6666], ["O", 0.3233, 0.6801, 0.9578], ["Hf", 0.4842, 0.3089, 0.6599], ["O", 0.835, 0.1491, 0.9602], ["Hf", 0.6022, 0.7927, 0.8817], ["Hf", 0.5127, 0.8292, 0.6652], ["O", 0.2554, 0.4894, 0.7054], ["Hf", 0.814, 0.0739, 0.7174], ["Zn", 0.448, 0.6416, 0.7793], ["O", 0.6535, 0.3163, 0.6392], ["O", 0.5087, 0.6505, 0.6838], ["Zn", 0.0234, 0.2088, 0.6607], ["O", 0.1835, 0.9483, 0.7036], ["O", 0.4941, 0.6025, 0.7431], ["O", 0.6723, 0.3242, 0.9623], ["O", 0.9807, 0.3374, 0.6867], ["O", 0.0516, 0.7239, 0.8605], ["O", 0.2797, 0.1611, 0.8057], ["O", 0.6483, 0.2357, 0.9071], ["Hf", 0.3285, 0.4912, 0.6651], ["O", 0.1441, 0.6576, 0.9136], ["O", 0.1501, 0.8199, 0.6459], ["Zn", 0.337, 0.3423, 0.945], ["O", 0.7972, 0.6906, 0.7483], ["O", 0.0524, 0.6605, 0.7024], ["O", 0.9999, 0.5206, 0.9614], ["O", 0.5057, 0.5011, 0.9623], ["O", 0.8312, 0.6667, 0.9619], ["O", 0.0374, 0.7032, 0.7602], ["Zn", 0.5258, 0.1626, 0.9414], ["Hf", 0.9831, 0.1174, 0.8401], ["O", 0.697, 0.8264, 0.9607], ["O", 0.7167, 0.1814, 0.7043], ["O", 0.019, 0.9598, 0.7552], ["O", 0.251, 0.3187, 0.7587], ["O", 0.3144, 0.9805, 0.8554], ["O", 0.7856, 0.4556, 0.6861], ["O", 0.6926, 0.8921, 0.6907], ["O", 0.9347, 0.1164, 0.9021], ["O", 0.5507, 0.4635, 0.9088], ["O", 0.0222, 0.0165, 0.9565], ["Hf", 0.8451, 0.0003, 0.9356], ["O", 0.7538, 0.8111, 0.8532], ["Hf", 0.9941, 0.6791, 0.9362], ["Hf", 0.9665, 0.529, 0.8455], ["Hf", 0.2824, 0.1336, 0.8459], ["O", 0.6241, 0.7534, 0.7984], ["O", 0.0573, 0.9942, 0.8561], ["O", 0.9419, 0.1722, 0.7496], ["Zn", 0.1317, 0.6358, 0.7798], ["Hf", 0.3198, 0.9734, 0.673], ["O", 0.337, 0.955, 0.9183], ["Hf", 0.6367, 0.6112, 0.8249], ["O", 0.475, 0.3037, 0.8619], ["O", 0.2638, 0.5967, 0.7919], ["O", 0.5916, 0.4859, 0.7075], ["O", 0.3586, 0.6642, 0.6409]]}, "definitions": "The barrier for holes is the channel's valence edge less the insulator's, and that for electrons is the insulator's conduction edge less the channel's. By our own rule, the glass's valence edge passes over one filled level for every 20 anions, which in oxides usually puts it 0.2 to 0.7 eV under the highest, and with nitrogen can put it further. Its conduction edge passes over up to as many empty levels that are spread over fewer than ten atoms.", "run_times": ["r²SCAN and HSE06 on the channel's crystal (4 atoms): 11 s on 16 vCPUs (Intel Xeon).", "melt, quench and vibrations of the glass with PET-MAD, 6 runs (98 atoms): 1,571 to 3,430 s each on 4 vCPUs (AMD EPYC).", "r²SCAN relaxation of the glass in the DFT code, 6 runs (98 atoms): 182 to 268 s each on 16 vCPUs (AMD EPYC, Intel Xeon).", "levels of the glass in the DFT code, once with HSE06 and twice with dielectric-dependent PBE0, 6 runs (98 atoms): 404 to 908 s each on 16 vCPUs (AMD EPYC, Intel Xeon).", "melt and quench of the insulator on the channel with PET-MAD, 10 runs (289 atoms): 1,062 to 3,374 s each on 16 vCPUs (AMD EPYC, Intel Xeon).", "r²SCAN relaxation of the stack in the DFT code, 10 runs (379 atoms): 439 to 1,462 s each on 16 vCPUs (AMD EPYC, Intel Xeon)."]}